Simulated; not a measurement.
{"formula": "Mn2FeB2", "space_group": "P4/mbm", "property": "plasma frequency and Fermi velocity", "method": {"name": "r²SCAN", "program": "The DFT code and BoltzTraP2 26.3.1", "known_error": "In our tests on 28 metals, its plasma frequencies missed the measured ones by 13% in the median and were mostly too high, most of all in the magnets Fe and FeSn, at 1.7 and 2.6 times the measured."}, "notes": ["BoltzTraP2 interpolated the bands from 539 irreducible k-points. The sums over the Fermi surface are at 300 K, without spin–orbit coupling. The plasma frequency is Drude's, unscreened. All electrons are taken to have one mean free path λ, which isn't calculated. Correlations that make electrons heavier are left out.", "These are the figures of the magnetic order that is given, and can change much with that order.", "The remaining notes are on the crystal's structure and ground state.", "r²SCAN puts the magnetic metals Cr, Fe and Co too low in energy beside many of their compounds, so one that has been made can seem unstable, most of all where that element is among its competing phases.", "r²SCAN can give a metal moments that are too large, or that the real one lacks, and can choose the wrong order."], "structure": {"cell": {"a": 5.484, "c": 2.971}, "sites": [["Mn", "4g", 0.1741, 0.6741, 0], ["Fe", "2b", 0, 0, 0.5], ["B", "4h", 0.383, 0.883, 0.5]], "relaxed_in": "r²SCAN", "starting_structure": "a calculated one from the Alexandria database"}, "values": {"plasma_frequency_eV": 3.53, "rms_fermi_velocity_1e5_m_per_s": 2.8, "resistivity_times_mean_free_path_1e-16_ohm_m2": 12.4, "lowest_plasma_frequency_eV": 3.44, "highest_plasma_frequency_eV": 3.7, "resistivity_times_mean_free_path_along_best_axis_1e-16_ohm_m2": 11.6, "resistivity_times_mean_free_path_along_worst_axis_1e-16_ohm_m2": 12.8, "spin_polarisation_of_current_percent": 5}, "ground_state": {"method": "r²SCAN", "program": "dft", "energy_above_hull_meV_per_atom": 37, "magnetic_order": "ferromagnetic"}, "notes_on_the_results": {"notes": ["The plasma frequency is 3.44 eV in the ab plane and 3.70 along c, with a root mean square of 3.53.", "The resistivity times λ is 12.8 × 10⁻¹⁶ Ω m² in the ab plane and 11.6 along c, with a harmonic mean of 12.4.", "The mean plasma frequency is 2.56 eV for the majority spin and 2.43 eV for the minority spin, which add in squares. In these sums the two spins have 0.39 and 0.15 states per eV and atom, with root-mean-square velocities of 2.39 and 3.64 × 10⁵ m/s. With one relaxation time, the current's spin polarisation is 5%, in favour of the majority spin."]}, "run_times": {"this_property": ["r²SCAN single point with band energies, 5 runs (10 atoms, 980 k-points, spin-polarised): from 11 s (bands at 224 k-points) to 24 s (bands at 539 k-points) on 16 vCPUs (AMD EPYC), summing to 82 s.", "BoltzTraP2, band interpolation and Boltzmann transport, 3 runs (10 atoms, 15 bands): from 4 s (90 irreducible k-points) to 6 s (539 irreducible k-points) on 4 vCPUs (AMD EPYC), summing to 15 s.", "Together these used 23 vCPU-minutes."]}}